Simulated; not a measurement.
{"formula": "ScPd5Zn2", "space_group": "I4/mmm", "property": "orbital make-up of the electronic states", "method": {"name": "r²SCAN, with Löwdin's projections of the states", "program": "our DFT code", "known_error": "In our tests on 61 crystals, our DFT code and VASP agreed within 0.05 eV on a centre and 1 point on a share nine times in ten, but another choice of orbitals often changes a share by 10 to 60% of itself, and typically moves a centre by 0.1 eV, or by 0.3 for an early metal's d and 0.7 for a metal's p."}, "notes": ["Our DFT code projects the states on free atoms' orbitals, made orthogonal by Löwdin's method, and our own script averages over energy, so counts and shares are approximate.", "A shell's centre is the mean energy of the middle 80% of its filled states, over all its element's atoms, and its marks are the means around their 10% and 90% points. Its count includes its share of the bonds, so a formally empty shell has one too.", "In our tests against measurement (in arXiv:1505.05245 and arXiv:2007.11150), r²SCAN put the d states of Zn and Cd 1.6 to 3.2 eV too high.", "Energies are from the Fermi level, and states are counted down to −12 eV, or −17 for Sc 3d and Zn 3d. A shell may have gaps between its marks, so its centre is a mean and needn't be a level. Weight in a distant band can pull a mark far out, and the centre too.", "Densities of states are of both spins, and are converged to about 5%, except beside narrow peaks and in dips. Those at the Fermi level are averaged over about 0.1 eV, so beside a steep edge they take in its tail.", "The d shell of Sc is wide enough to take in part of the neighbours' states, so its weight in the filled states and at the Fermi level can be too high."], "caution": "Some of these results are doubtful; see the notes after them.", "values": {"filled_shells": {"Sc 3d": {"electrons_per_atom": 1.7, "centre_eV": -2.79, "lower_mark_eV": -4.7, "upper_mark_eV": -0.5}, "Pd 4d": {"electrons_per_atom": 9.4, "centre_eV": -3.06, "lower_mark_eV": -4.8, "upper_mark_eV": -1.5}, "Zn 3d": {"electrons_per_atom": 10.0, "centre_eV": -7.37, "lower_mark_eV": -7.7, "upper_mark_eV": -6.5}}, "states_at_the_fermi_level_per_eV_per_atom": 0.37, "mean_states_per_eV_per_atom_in_ranges_from_the_fermi_level": {"−1.5 to 0 eV": 0.52, "−0.3 to 0 eV": 0.38, "0 to 0.3 eV": 0.36, "0 to 1.5 eV": 0.33}, "shares_at_the_fermi_level_percent": {"Pd 4d": 30, "Sc 3d": 18, "Zn 3d": 1, "the rest": 51}, "states_at_the_fermi_level_per_eV_per_atom_of_its_element": {"Sc 3d": 0.53, "Pd 4d": 0.17, "Zn 3d": 0.012}}, "structure": {"cell": {"a": 4.063, "c": 14.408}, "sites": [["Sc", "2a", 0, 0, 0], ["Pd", "2b", 0, 0, 0.5], ["Pd", "8g", 0, 0.5, 0.1364], ["Zn", "4e", 0, 0, 0.2516]], "relaxed_in": "r²SCAN", "starting_structure": "a calculated one from the Alexandria database"}, "ground_state": {"method": "r²SCAN", "program": "our DFT code", "energy_above_hull_meV_per_atom": 7, "magnetic_order": "none"}, "notes_on_the_results": {"notes": ["Within 1.5 eV of the Fermi level the density of states, per eV and atom and averaged over about 0.1 eV, is highest (1.05) at −1.00 eV. Within 1.5 eV of the Fermi level it is lowest (0.12) at −0.50 eV.", "The rest of the states lies in shells that aren't named, such as most elements' outer s, or in no orbital, as between the atoms. At the Fermi level it is so large that the named shells are a poor description. Most metals' empty p shells aren't projected on, so their neighbours' counts and shares take in part of that weight."]}, "run_times": {"this_property": ["Our DFT code, r²SCAN single point with density of states (8 atoms, 9×9×9 k-mesh, 17×17×17 k-mesh for the density of states): 21 s on 16 vCPUs (AMD EPYC)."]}}